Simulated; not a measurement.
{"formula": "Sr4LaMn5O13", "space_group": "P2/m", "property": "band gap", "method": {"name": "HSE06, without phonons or spin–orbit coupling", "program": "dft", "known_error": "In our tests HSE06 and r²SCAN disagreed on which magnets are half-metals, as on Co₂MnSi and Co₂FeSi, and we have no test of one spin's gap against measurement."}, "notes": ["HSE06 exaggerates a metal's splitting of the spins, and can make a half-metal of one that really has no such gap, or no moments.", "The calculation keeps the crystal's symmetry, so it could miss a gap that needs orbitals or charges to order, or atoms to pair.", "The remaining notes are on the crystal's structure and ground state.", "r²SCAN+U can choose the wrong magnetic order, or give one to a crystal that really has none."], "caution": "The crystal's structure or ground state is in some doubt; see the notes after the results.", "values": {"band_gap_eV": 0.0, "gap_of_one_spin_eV": 3.83, "sizes_of_the_largest_moments_within_atomic_spheres_μB": {"Mn": 3.33}}, "structure": {"cell": {"a": 8.702, "b": 3.826, "c": 8.67, "beta": 90.83}, "sites": [["Sr", "2m", 0.2066, 0, 0.3888], ["Sr", "2m", 0.3982, 0, 0.8132], ["La", "1a", 0, 0, 0], ["Mn", "1h", 0.5, 0.5, 0.5], ["Mn", "2n", 0.1066, 0.5, 0.6964], ["Mn", "2n", 0.3025, 0.5, 0.1054], ["O", "1e", 0.5, 0.5, 0], ["O", "2m", 0.0899, 0, 0.6695], ["O", "2m", 0.2921, 0, 0.1018], ["O", "2n", 0.093, 0.5, 0.2153], ["O", "2n", 0.1899, 0.5, 0.915], ["O", "2n", 0.3013, 0.5, 0.587], ["O", "2n", 0.4108, 0.5, 0.3034]], "relaxed_in": "r²SCAN+U (U = 1.7 eV on Mn)", "starting_structure": "a calculated one from the Materials Project"}, "ground_state": {"method": "r²SCAN+U", "program": "dft", "energy_above_hull_meV_per_atom": 41, "band_gap_eV": 0.0, "magnetic_order": "ferrimagnetic", "kind_of_order_is_decided_in_this_method": false}, "notes_on_the_results": {"notes": ["It is a half-metal in HSE06: the minority spin has a gap of 3.83 eV, with the Fermi level about 2.4 eV above the gap's lower edge.", "In r²SCAN+U it is a half-metal too.", "The remaining notes are on the crystal's structure and ground state.", "The magnetic order is undecided, since the lowest states are too close to rank with confidence.", "The crystal comes out as a metal with its U, which suits insulators: a U favours moments, and an order of charges or orbitals that would open a gap can be missed."]}, "run_times": {"this_property": ["HSE06 single point with band energies (23 atoms, 63 k-points, bands at 16 k-points, spin-polarised): 3.4 min on 16 vCPUs (Intel Xeon).", "HSE06 single point with band energies (23 atoms, 63 k-points, bands at 16 k-points, spin-polarised): 3.2 min on 32 vCPUs (Intel Xeon).", "PBEsol+U single point, 2 runs (23 atoms, 8 k-points, spin-polarised): 13 to 19 s each on 4 vCPUs (Intel Xeon).", "PBEsol+U search for the lowest filling of the orbitals (23 atoms, 8 k-points, spin-polarised, light settings): 22 s on 4 vCPUs (Intel Xeon).", "Together these used 2.7 vCPU-hours."]}}